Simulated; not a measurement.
{"material": "amorphous Sc₀.₆Ti₀.₄O₁.₇ on Si", "family": "amorphous insulators on silicon, germanium and other cubic channels", "design": {"channel": "Si", "host": "Sc", "guest": "Ti", "share": 0.4, "nitrogen": 0}, "what": "one periodic stack of amorphous Sc₀.₆Ti₀.₄O₁.₇ and Si(001), with two interfaces", "formula": "Sc26Ti17O89Si88", "method": "A stack is periodic, with two abrupt interfaces on Si(001), and has no native oxide, interlayer, hydrogen or fixed charge. The insulator has just enough extra anions to take the electrons of the faces' cut bonds. The insulator was melted and quenched between the faces by the learned potential PET-MAD, with every mass set to 25 u, under restraints that keep the channel whole, its back bonds free of anions, the anions apart and the film unpolarised. Then r²SCAN relaxed it for up to about eight steps at one k-point, with the channel's inner planes held, and lined up the two sides by the potentials at their atoms. The insulator's edges are medians over 6 cells of the glass alone, which PET-MAD quenched and r²SCAN relaxed. They are from PBE0 with 1/ε∞ of exact exchange, in one snapshot of PET-MAD's zero-point and 300 K vibrations. The channel's edges are HSE06's at r²SCAN's lattice, with the valence edge raised as spin–orbit coupling raises r²SCAN's. The code is our DFT code, but for the channel's lattice and spin–orbit shift and the glass's ε∞, which are VASP's.", "check_against_measurements": {"summary": "This method failed its check, against internal photoemission from one group on 12 channels and photoemission from seven groups on silicon. Between channels, a change in the insulator's conduction edge over the channel's valence edge was 0.68 eV off (root mean square), where 0.5 was allowed and predicting no change gives 0.70. A change of insulator was 0.69 eV off for electrons, against 0.64, and 0.87 for holes, against 0.92. Without silica, both were about twice as far off as predicting no change. Against internal photoemission, the conduction edges of insulators other than silica lay 0.5 eV too low on silicon, on average, and 0.5 eV too high on germanium. Barriers for holes were 0.7 eV too high on average, and Al₂O₃'s and HfO₂'s on silicon 0.9 to 2.3 eV too high. Nine of the alloy channels weren't compared, SiGe among them. The channel's gap, which the barrier for electrons subtracts, is unchecked, as are the density, the permittivity and the bonds.", "properties": {}}, "caveats": ["The potential feels no long-range field, and it sets where the ions near the interface end up, and so the interface's dipole. Melting eight pairs again in r²SCAN moved their mean barriers by up to 0.7 eV, and the standard errors leave that out.", "A stack has a gap if r²SCAN gives it over 0.3 eV at its one k-point. The others are averaged in, and the mean is unsound if they are the majority.", "By our own rule, a cell is partly crystallised if its cations' strongest Bragg peak is over half a perfect crystal's. Glassy ones have 0.15 to 0.4 of it, and some lie between.", "The hybrid's gaps of these glasses can miss those of real films by about 2 eV either way. Silica's is 9.9 eV against a measured 8.9 (Afanas'ev and Stesmans, 2000)."], "against_photoemission": "This very pair wasn't compared. In the check's Sc₂O₃ on Si, the insulator's conduction edge over the channel's valence edge is 0.33 eV below one group's measured value, and the barrier for holes is 0.51 eV above what follows from that group's gap of the insulator. This design may miss by another amount.", "this_stack": {"electron_barrier_ev": 0.991, "hole_barrier_ev": 3.124, "r2scan_gap_at_one_k_point_ev": 1.037}, "mean_of_all_stacks": {"electron_barrier_ev": 0.532, "hole_barrier_ev": 3.584, "percent_with_a_gap": 70.0}, "partly_crystallised": false, "strongest_bragg_peak_of_the_cations": 0.42, "mean_atom_of_the_channel_faces": {"bonds_to_insulator_anions": 1.938, "bonds_to_insulator_cations": 0.0, "bonds_along_the_face": 0.0, "share_with_under_four_bonds": 0.062}, "largest_force_left_ev_angstrom": 0.149, "quench_ps": 14.4, "structure_from_learned_potential": {"lattice_angstrom": [[10.88, 0.0, 0.0], [0.0, 10.88, 0.0], [0.0, 0.0, 31.137]], "sites_fractional": [["Si", 0.017, 0.0009, 0.4305], ["Si", 0.2207, 0.2139, 0.4354], ["Si", 0.023, 0.5121, 0.433], ["Si", 0.2153, 0.7317, 0.4358], ["Si", 0.5244, 0.0165, 0.4401], ["Si", 0.7357, 0.2222, 0.444], ["Si", 0.5131, 0.5167, 0.4373], ["Si", 0.7241, 0.718, 0.4395], ["Si", 0.1288, 0.368, 0.3916], ["Si", 0.3776, 0.118, 0.3951], ["Si", 0.1253, 0.8684, 0.3869], ["Si", 0.372, 0.6278, 0.3953], ["Si", 0.6282, 0.3699, 0.3979], ["Si", 0.8713, 0.1217, 0.3946], ["Si", 0.6273, 0.8719, 0.3961], ["Si", 0.8717, 0.6202, 0.3943], ["Si", 0.9955, 0.2483, 0.3498], ["Si", 0.2543, 0.9989, 0.3485], ["Si", 0.9923, 0.7453, 0.3482], ["Si", 0.2527, 0.4992, 0.3499], ["Si", 0.4995, 0.2498, 0.3517], ["Si", 0.7488, 0.9967, 0.3504], ["Si", 0.4985, 0.7515, 0.351], ["Si", 0.7477, 0.4946, 0.3508], ["Si", 0.125, 0.125, 0.3057], ["Si", 0.375, 0.375, 0.3057], ["Si", 0.125, 0.625, 0.3057], ["Si", 0.375, 0.875, 0.3057], ["Si", 0.625, 0.125, 0.3057], ["Si", 0.875, 0.375, 0.3057], ["Si", 0.625, 0.625, 0.3057], ["Si", 0.875, 0.875, 0.3057], ["Si", 0.0, 0.0, 0.2621], ["Si", 0.25, 0.25, 0.2621], ["Si", 0.0, 0.5, 0.2621], ["Si", 0.25, 0.75, 0.2621], ["Si", 0.5, 0.0, 0.2621], ["Si", 0.75, 0.25, 0.2621], ["Si", 0.5, 0.5, 0.2621], ["Si", 0.75, 0.75, 0.2621], ["Si", 0.125, 0.375, 0.2184], ["Si", 0.375, 0.125, 0.2184], ["Si", 0.125, 0.875, 0.2184], ["Si", 0.375, 0.625, 0.2184], ["Si", 0.625, 0.375, 0.2184], ["Si", 0.875, 0.125, 0.2184], ["Si", 0.625, 0.875, 0.2184], ["Si", 0.875, 0.625, 0.2184], ["Si", 0.0, 0.25, 0.1747], ["Si", 0.25, 0.0, 0.1747], ["Si", 0.0, 0.75, 0.1747], ["Si", 0.25, 0.5, 0.1747], ["Si", 0.5, 0.25, 0.1747], ["Si", 0.75, 0.0, 0.1747], ["Si", 0.5, 0.75, 0.1747], ["Si", 0.75, 0.5, 0.1747], ["Si", 0.125, 0.125, 0.131], ["Si", 0.375, 0.375, 0.131], ["Si", 0.125, 0.625, 0.131], ["Si", 0.375, 0.875, 0.131], ["Si", 0.625, 0.125, 0.131], ["Si", 0.875, 0.375, 0.131], ["Si", 0.625, 0.625, 0.131], ["Si", 0.875, 0.875, 0.131], ["Si", 0.0006, 0.0, 0.0869], ["Si", 0.25, 0.2498, 0.0844], ["Si", 0.0008, 0.4991, 0.0866], ["Si", 0.255, 0.7482, 0.0872], ["Si", 0.4961, 0.0047, 0.0848], ["Si", 0.7492, 0.2507, 0.09], ["Si", 0.4964, 0.5055, 0.086], ["Si", 0.7462, 0.7544, 0.0858], ["Si", 0.1248, 0.3765, 0.0408], ["Si", 0.3712, 0.1279, 0.0363], ["Si", 0.1329, 0.8761, 0.0447], ["Si", 0.3787, 0.6313, 0.0391], ["Si", 0.6218, 0.3718, 0.046], ["Si", 0.8699, 0.1284, 0.0465], ["Si", 0.6267, 0.8839, 0.041], ["Si", 0.8813, 0.6371, 0.0429], ["Si", 0.9774, 0.2613, 0.001], ["Si", 0.2644, 0.9723, 0.9927], ["Si", 0.0289, 0.7411, 0.999], ["Si", 0.2263, 0.5254, 0.9972], ["Si", 0.5256, 0.2379, 0.996], ["Si", 0.7336, 0.0314, 0.9975], ["Si", 0.49, 0.7808, 0.9946], ["Si", 0.7877, 0.4669, 0.0144], ["O", 0.3275, 0.3159, 0.565], ["O", 0.6246, 0.1299, 0.9854], ["Sc", 0.9869, 0.9989, 0.9434], ["O", 0.0999, 0.8359, 0.7362], ["Sc", 0.4502, 0.9278, 0.544], ["Sc", 0.6009, 0.4051, 0.7464], ["O", 0.0378, 0.173, 0.7312], ["O", 0.8061, 0.9976, 0.9546], ["O", 0.0351, 0.4836, 0.7629], ["O", 0.5683, 0.2878, 0.5539], ["Sc", 0.3982, 0.1374, 0.7503], ["Sc", 0.3791, 0.6714, 0.7038], ["O", 0.6905, 0.8652, 0.7744], ["Sc", 0.1365, 0.6498, 0.778], ["Ti", 0.6334, 0.6992, 0.7795], ["O", 0.7171, 0.0121, 0.8416], ["Sc", 0.8775, 0.5042, 0.7271], ["Ti", 0.8818, 0.0579, 0.844], ["O", 0.5614, 0.4272, 0.6384], ["Sc", 0.1115, 0.4792, 0.6749], ["O", 0.2126, 0.3435, 0.7142], ["Ti", 0.4509, 0.1898, 0.5818], ["Ti", 0.4241, 0.4471, 0.5367], ["O", 0.7968, 0.6316, 0.7761], ["Ti", 0.1057, 0.7538, 0.6861], ["Ti", 0.9242, 0.9791, 0.6481], ["O", 0.574, 0.052, 0.5763], ["O", 0.6252, 0.1233, 0.4548], ["O", 0.7982, 0.495, 0.5357], ["Sc", 0.6893, 0.667, 0.5442], ["Sc", 0.1947, 0.1838, 0.5346], ["O", 0.8803, 0.4825, 0.8467], ["O", 0.3032, 0.5507, 0.5551], ["O", 0.2186, 0.9649, 0.809], ["O", 0.7795, 0.2124, 0.6742], ["O", 0.8045, 0.0002, 0.5244], ["O", 0.4589, 0.9655, 0.775], ["Ti", 0.1483, 0.1989, 0.6889], ["Sc", 0.9102, 0.675, 0.6201], ["O", 0.1203, 0.6279, 0.9863], ["O", 0.1206, 0.6184, 0.4479], ["O", 0.8635, 0.978, 0.7023], ["Sc", 0.6719, 0.8926, 0.6086], ["O", 0.2999, 0.8266, 0.5659], ["Sc", 0.636, 0.611, 0.6634], ["O", 0.3439, 0.0824, 0.5579], ["O", 0.566, 0.7968, 0.5657], ["O", 0.256, 0.7639, 0.6585], ["O", 0.9311, 0.0465, 0.7891], ["O", 0.0174, 0.1757, 0.9623], ["O", 0.5714, 0.7217, 0.7247], ["O", 0.4694, 0.5961, 0.8852], ["O", 0.8761, 0.3742, 0.9879], ["O", 0.4753, 0.9531, 0.483], ["O", 0.4448, 0.4577, 0.4789], ["Ti", 0.8842, 0.8607, 0.5179], ["Ti", 0.6235, 0.0183, 0.7931], ["Sc", 0.1759, 0.4322, 0.5863], ["O", 0.5536, 0.5357, 0.5558], ["O", 0.499, 0.3174, 0.9539], ["O", 0.1198, 0.0188, 0.5331], ["Ti", 0.1663, 0.8625, 0.53], ["O", 0.9719, 0.6342, 0.687], ["Sc", 0.219, 0.9894, 0.8799], ["O", 0.2953, 0.2417, 0.7886], ["O", 0.9668, 0.9106, 0.4678], ["O", 0.2496, 0.0827, 0.714], ["O", 0.0104, 0.8334, 0.6407], ["O", 0.2784, 0.4768, 0.9524], ["O", 0.7433, 0.7789, 0.6572], ["Sc", 0.8486, 0.1595, 0.7324], ["O", 0.2632, 0.2557, 0.4823], ["O", 0.5012, 0.2621, 0.7166], ["Ti", 0.3897, 0.2316, 0.8382], ["O", 0.0648, 0.558, 0.6132], ["O", 0.4069, 0.3867, 0.8569], ["O", 0.0278, 0.1099, 0.6494], ["O", 0.9476, 0.3899, 0.6823], ["O", 0.9656, 0.4396, 0.4738], ["Sc", 0.3369, 0.6817, 0.6056], ["O", 0.7342, 0.7127, 0.859], ["Ti", 0.4222, 0.3915, 0.6663], ["O", 0.1274, 0.3101, 0.6367], ["Ti", 0.9071, 0.3428, 0.8178], ["O", 0.7709, 0.7531, 0.4887], ["O", 0.5945, 0.9768, 0.6649], ["O", 0.3183, 0.1364, 0.8763], ["Ti", 0.3616, 0.8612, 0.8098], ["O", 0.7934, 0.2534, 0.4927], ["O", 0.753, 0.5713, 0.6136], ["Sc", 0.6934, 0.8852, 0.7082], ["O", 0.3775, 0.8767, 0.9834], ["O", 0.3004, 0.4859, 0.6405], ["O", 0.8189, 0.2865, 0.5806], ["O", 0.9868, 0.819, 0.9588], ["O", 0.6708, 0.0873, 0.7416], ["O", 0.444, 0.215, 0.6398], ["Sc", 0.4137, 0.5679, 0.8243], ["O", 0.314, 0.7195, 0.782], ["Sc", 0.568, 0.7455, 0.8865], ["Ti", 0.9002, 0.372, 0.5217], ["O", 0.0685, 0.2963, 0.8147], ["O", 0.0556, 0.3272, 0.5479], ["O", 0.6165, 0.6182, 0.4548], ["O", 0.4506, 0.4957, 0.7119], ["O", 0.7043, 0.4968, 0.7081], ["O", 0.4734, 0.6799, 0.6469], ["O", 0.8086, 0.0267, 0.6095], ["O", 0.1935, 0.9904, 0.9469], ["O", 0.0276, 0.7823, 0.5415], ["Sc", 0.4218, 0.4443, 0.9183], ["O", 0.5151, 0.7505, 0.8204], ["O", 0.8106, 0.7818, 0.572], ["O", 0.8098, 0.3316, 0.7664], ["O", 0.8555, 0.2195, 0.8522], ["O", 0.0147, 0.7072, 0.8214], ["O", 0.013, 0.0036, 0.8789], ["Sc", 0.6066, 0.1543, 0.675], ["O", 0.5572, 0.7449, 0.9506], ["O", 0.2399, 0.8101, 0.4789], ["O", 0.5628, 0.531, 0.7902], ["O", 0.3588, 0.8665, 0.868], ["O", 0.195, 0.6155, 0.7142], ["O", 0.113, 0.1098, 0.4459], ["Sc", 0.1016, 0.0066, 0.7613], ["Ti", 0.1666, 0.3736, 0.7759], ["Sc", 0.9281, 0.2707, 0.6351], ["O", 0.2456, 0.4997, 0.801], ["Sc", 0.7278, 0.1399, 0.5519], ["O", 0.521, 0.1692, 0.807], ["Ti", 0.8646, 0.6443, 0.8314], ["Sc", 0.68, 0.4195, 0.5855]]}, "structure_after_r2scan": {"lattice_angstrom": [[10.88, 0.0, 0.0], [0.0, 10.88, 0.0], [0.0, 0.0, 31.137]], "sites_fractional": [["Si", 0.0184, 0.0043, 0.4326], ["Si", 0.2223, 0.2166, 0.4354], ["Si", 0.024, 0.5137, 0.4341], ["Si", 0.215, 0.7338, 0.437], ["Si", 0.5302, 0.0159, 0.4387], ["Si", 0.7357, 0.2233, 0.4408], ["Si", 0.5141, 0.518, 0.4382], ["Si", 0.7252, 0.7191, 0.4373], ["Si", 0.1284, 0.3693, 0.3923], ["Si", 0.3789, 0.119, 0.3959], ["Si", 0.1249, 0.8706, 0.3885], ["Si", 0.3725, 0.6299, 0.3967], ["Si", 0.6262, 0.3717, 0.3977], ["Si", 0.8734, 0.1214, 0.3944], ["Si", 0.6295, 0.8729, 0.3944], ["Si", 0.8733, 0.6194, 0.3942], ["Si", 0.9969, 0.2492, 0.3496], ["Si", 0.2547, 0.9991, 0.349], ["Si", 0.9939, 0.7471, 0.3485], ["Si", 0.2533, 0.5002, 0.3503], ["Si", 0.499, 0.2496, 0.3513], ["Si", 0.7513, 0.9976, 0.3494], ["Si", 0.4981, 0.751, 0.3506], ["Si", 0.7481, 0.4951, 0.3504], ["Si", 0.125, 0.125, 0.3057], ["Si", 0.375, 0.375, 0.3057], ["Si", 0.125, 0.625, 0.3057], ["Si", 0.375, 0.875, 0.3057], ["Si", 0.625, 0.125, 0.3057], ["Si", 0.875, 0.375, 0.3057], ["Si", 0.625, 0.625, 0.3057], ["Si", 0.875, 0.875, 0.3057], ["Si", 0.0, 0.0, 0.2621], ["Si", 0.25, 0.25, 0.2621], ["Si", 0.0, 0.5, 0.2621], ["Si", 0.25, 0.75, 0.2621], ["Si", 0.5, 0.0, 0.2621], ["Si", 0.75, 0.25, 0.2621], ["Si", 0.5, 0.5, 0.2621], ["Si", 0.75, 0.75, 0.2621], ["Si", 0.125, 0.375, 0.2184], ["Si", 0.375, 0.125, 0.2184], ["Si", 0.125, 0.875, 0.2184], ["Si", 0.375, 0.625, 0.2184], ["Si", 0.625, 0.375, 0.2184], ["Si", 0.875, 0.125, 0.2184], ["Si", 0.625, 0.875, 0.2184], ["Si", 0.875, 0.625, 0.2184], ["Si", 0.0, 0.25, 0.1747], ["Si", 0.25, 0.0, 0.1747], ["Si", 0.0, 0.75, 0.1747], ["Si", 0.25, 0.5, 0.1747], ["Si", 0.5, 0.25, 0.1747], ["Si", 0.75, 0.0, 0.1747], ["Si", 0.5, 0.75, 0.1747], ["Si", 0.75, 0.5, 0.1747], ["Si", 0.125, 0.125, 0.131], ["Si", 0.375, 0.375, 0.131], ["Si", 0.125, 0.625, 0.131], ["Si", 0.375, 0.875, 0.131], ["Si", 0.625, 0.125, 0.131], ["Si", 0.875, 0.375, 0.131], ["Si", 0.625, 0.625, 0.131], ["Si", 0.875, 0.875, 0.131], ["Si", 1.0, 0.0002, 0.0873], ["Si", 0.2498, 0.2499, 0.0849], ["Si", 0.0001, 0.4987, 0.0872], ["Si", 0.2552, 0.7485, 0.0871], ["Si", 0.4962, 0.004, 0.0848], ["Si", 0.7497, 0.2501, 0.0901], ["Si", 0.4958, 0.5056, 0.0864], ["Si", 0.7455, 0.7545, 0.0862], ["Si", 0.123, 0.3758, 0.042], ["Si", 0.3694, 0.1277, 0.0368], ["Si", 0.1314, 0.8772, 0.0452], ["Si", 0.378, 0.6298, 0.0388], ["Si", 0.6197, 0.3713, 0.0467], ["Si", 0.869, 0.1264, 0.0467], ["Si", 0.6261, 0.8823, 0.0406], ["Si", 0.8804, 0.6372, 0.0435], ["Si", 0.977, 0.2605, 0.0025], ["Si", 0.2632, 0.9726, 0.9937], ["Si", 0.0284, 0.7406, 0.0003], ["Si", 0.2227, 0.5246, 0.9992], ["Si", 0.5243, 0.2367, 0.9976], ["Si", 0.731, 0.0312, 0.998], ["Si", 0.4871, 0.7805, 0.9951], ["Si", 0.789, 0.4639, 0.0168], ["O", 0.3273, 0.3059, 0.5664], ["O", 0.6222, 0.1292, 0.9858], ["Sc", 0.9824, 0.9988, 0.9462], ["O", 0.1067, 0.8085, 0.7326], ["Sc", 0.4511, 0.9233, 0.5405], ["Sc", 0.5771, 0.3695, 0.7542], ["O", 0.0401, 0.1026, 0.7366], ["O", 0.8012, 0.9992, 0.9542], ["O", 0.0231, 0.4668, 0.7676], ["O", 0.5628, 0.2839, 0.5495], ["Sc", 0.38, 0.129, 0.7504], ["Sc", 0.3789, 0.6299, 0.6959], ["O", 0.6675, 0.8531, 0.7752], ["Sc", 0.1222, 0.6331, 0.7763], ["Ti", 0.6136, 0.6772, 0.7829], ["O", 0.6868, 0.0044, 0.8458], ["Sc", 0.8688, 0.4688, 0.7299], ["Ti", 0.8516, 0.0564, 0.8519], ["O", 0.5584, 0.4055, 0.636], ["Sc", 0.1055, 0.4459, 0.6806], ["O", 0.1859, 0.3146, 0.722], ["Ti", 0.4541, 0.1766, 0.5785], ["Ti", 0.4301, 0.4341, 0.5383], ["O", 0.7789, 0.6172, 0.7733], ["Ti", 0.1136, 0.7197, 0.6837], ["Ti", 0.9259, 0.9454, 0.6556], ["O", 0.5748, 0.0454, 0.5706], ["O", 0.6312, 0.1214, 0.4584], ["O", 0.8009, 0.4888, 0.5399], ["Sc", 0.6787, 0.6541, 0.5341], ["Sc", 0.1954, 0.1838, 0.5327], ["O", 0.8832, 0.4899, 0.8446], ["O", 0.3135, 0.5408, 0.5613], ["O", 0.1923, 0.9501, 0.8128], ["O", 0.7761, 0.1772, 0.6724], ["O", 0.8058, 0.9909, 0.532], ["O", 0.4429, 0.9726, 0.7827], ["Ti", 0.1346, 0.1688, 0.6919], ["Sc", 0.9023, 0.6378, 0.6254], ["O", 0.1211, 0.6297, 0.9866], ["O", 0.1202, 0.6209, 0.4497], ["O", 0.861, 0.9398, 0.71], ["Sc", 0.6713, 0.8469, 0.6116], ["O", 0.2985, 0.8327, 0.566], ["Sc", 0.6365, 0.5624, 0.6695], ["O", 0.3463, 0.0774, 0.5509], ["O", 0.5457, 0.7758, 0.5654], ["O", 0.2616, 0.7258, 0.6536], ["O", 0.8895, 0.0367, 0.7962], ["O", 0.017, 0.1764, 0.9632], ["O", 0.5591, 0.6927, 0.7267], ["O", 0.4539, 0.5964, 0.8881], ["O", 0.875, 0.3727, 0.9891], ["O", 0.4845, 0.9418, 0.4801], ["O", 0.4484, 0.461, 0.481], ["Ti", 0.8853, 0.8556, 0.5194], ["Ti", 0.6152, 0.007, 0.7927], ["Sc", 0.181, 0.4192, 0.5923], ["O", 0.5603, 0.5244, 0.5575], ["O", 0.4969, 0.3173, 0.9556], ["O", 0.1161, 0.0205, 0.5359], ["Ti", 0.1626, 0.8657, 0.5317], ["O", 0.973, 0.5969, 0.6913], ["Sc", 0.2094, 0.9961, 0.8815], ["O", 0.2881, 0.2312, 0.7928], ["O", 0.9678, 0.9168, 0.4713], ["O", 0.2702, 0.0855, 0.701], ["O", 0.0068, 0.7983, 0.6439], ["O", 0.2698, 0.4685, 0.9544], ["O", 0.7406, 0.731, 0.6602], ["Sc", 0.8502, 0.144, 0.7338], ["O", 0.2659, 0.2633, 0.482], ["O", 0.4908, 0.2377, 0.7141], ["Ti", 0.3968, 0.2302, 0.8385], ["O", 0.0607, 0.5327, 0.6186], ["O", 0.3962, 0.3832, 0.8598], ["O", 0.0158, 0.088, 0.6518], ["O", 0.9475, 0.3358, 0.6925], ["O", 0.9675, 0.4447, 0.4761], ["Sc", 0.3729, 0.6877, 0.5976], ["O", 0.7136, 0.7032, 0.8519], ["Ti", 0.4285, 0.3538, 0.6662], ["O", 0.1164, 0.2884, 0.6389], ["Ti", 0.899, 0.3335, 0.8233], ["O", 0.7735, 0.7571, 0.4861], ["O", 0.5955, 0.9386, 0.6659], ["O", 0.3297, 0.126, 0.875], ["Ti", 0.3406, 0.8562, 0.8152], ["O", 0.7979, 0.2567, 0.4887], ["O", 0.7789, 0.5014, 0.63], ["Sc", 0.6914, 0.8483, 0.7098], ["O", 0.3748, 0.8764, 0.9835], ["O", 0.2955, 0.4449, 0.6485], ["O", 0.8131, 0.2613, 0.5763], ["O", 0.9818, 0.818, 0.9604], ["O", 0.668, 0.0746, 0.741], ["O", 0.4578, 0.1867, 0.6367], ["Sc", 0.3913, 0.564, 0.828], ["O", 0.2782, 0.7079, 0.7985], ["Sc", 0.5514, 0.7455, 0.8863], ["Ti", 0.9052, 0.3675, 0.5227], ["O", 0.0544, 0.2761, 0.8202], ["O", 0.0565, 0.3231, 0.5488], ["O", 0.6197, 0.6188, 0.4573], ["O", 0.4567, 0.4651, 0.7112], ["O", 0.6939, 0.447, 0.7159], ["O", 0.4886, 0.6512, 0.6447], ["O", 0.8101, 0.9648, 0.6179], ["O", 0.1905, 0.9925, 0.9479], ["O", 0.0233, 0.785, 0.545], ["Sc", 0.414, 0.4414, 0.9211], ["O", 0.493, 0.7417, 0.8208], ["O", 0.7936, 0.7396, 0.5722], ["O", 0.8158, 0.3053, 0.7717], ["O", 0.8333, 0.219, 0.8593], ["O", 0.988, 0.7336, 0.8088], ["O", 0.9948, 0.0049, 0.8812], ["Sc", 0.6055, 0.118, 0.6765], ["O", 0.5535, 0.7468, 0.9502], ["O", 0.2379, 0.8128, 0.4805], ["O", 0.5407, 0.518, 0.7929], ["O", 0.3476, 0.8686, 0.8721], ["O", 0.1993, 0.5888, 0.7161], ["O", 0.1151, 0.1126, 0.4491], ["Sc", 0.0419, 0.9409, 0.7734], ["Ti", 0.1541, 0.3536, 0.7813], ["Sc", 0.9202, 0.2466, 0.6359], ["O", 0.2339, 0.4837, 0.8025], ["Sc", 0.712, 0.1417, 0.5382], ["O", 0.5267, 0.1966, 0.8007], ["Ti", 0.8515, 0.6455, 0.826], ["Sc", 0.6867, 0.4038, 0.5864]]}, "definitions": "The barrier for holes is the channel's valence edge less the insulator's, and that for electrons is the insulator's conduction edge less the channel's. By our own rule, the glass's valence edge passes over one filled level for every 20 anions, which in oxides usually puts it 0.2 to 0.7 eV under the highest, and with nitrogen can put it further. Its conduction edge passes over up to as many empty levels that are spread over fewer than ten atoms.", "run_times": ["r²SCAN and HSE06 on the channel's crystal in our DFT code (8 atoms): 26 s on 16 vCPUs (Intel Xeon).", "melt, quench and vibrations of the glass with PET-MAD, 6 runs (108 atoms): 1,281 to 2,616 s each on 4 vCPUs (AMD EPYC, Intel Xeon).", "r²SCAN relaxation of the glass in our DFT code, 6 runs (108 atoms): 129 to 663 s each on 16 vCPUs (AMD EPYC, Intel Xeon).", "levels of the glass in our DFT code, once with HSE06 and twice with dielectric-dependent PBE0, 6 runs (108 atoms): 391 to 522 s each on 16 vCPUs (AMD EPYC, Intel Xeon).", "melt and quench of the insulator on the channel with PET-MAD, 10 runs (220 atoms): 527 to 1,508 s each on 16 vCPUs (AMD EPYC, Intel Xeon).", "r²SCAN relaxation of the stack in our DFT code, 10 runs (220 atoms): 136 to 450 s each on 16 vCPUs (AMD EPYC, Intel Xeon)."]}